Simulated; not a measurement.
{"formula": "In6S7", "space_group": "P2_1/m", "property": "lattice thermal conductivity", "of": {"temperature_K": 300}, "method": {"name": "the phonons' Boltzmann equation with three-phonon, four-phonon and isotope scattering, and wave-like tunnelling between branches, on forces from r²SCAN", "program": "The DFT code, phono3py 4.13 and FourPhonon 1.3, with our own scripts for the force constants", "known_error": "In our test of r²SCAN near 300 K on 7 crystals with such strongly damped phonons, it was typically a factor of 1.4 from the measured value, and mostly too low."}, "notes": ["The conductivity is a mean over directions, for the perfect lattice as it is at 0 K, whether or not that survives to this temperature.", "The force constants were fitted to the forces in 70 randomly displaced supercells, with Born charges found by perturbation theory with r²SCAN.", "The strongest bonds set the cubic forces' share, which says little of a loosely held atom.", "The carriers' medians are weighted by the heat that each mode carries, and that of the free path needn't be the product of the other two. These medians follow whichever modes still carry the heat, so more scattering can raise them.", "The carriers' speed along a direction is only its part that way, and the figures that name no direction are of the mean.", "Branches are counted from the lowest at each wavevector.", "The phonons' mesh has 225 wavevectors, and a listed mode's share of the heat is that of all its equivalent wavevectors together. The modes nearest Γ also stand for the longer waves that the mesh misses, so their shares, and those of the lowest frequencies, depend on the mesh. The four-phonon rates are sampled at random, so the lifetime and share of a mode that is scattered mostly that way can be far off.", "Tunnelling between branches is in the conductivity, and is left out of the shares of the heat and of the medians.", "The grains' walls are taken to scatter every phonon. The values by axis within one grain have the bulk crystal's tunnelling.", "An element's sites are numbered in the order in which the structure lists them.", "Wavevectors q are in the reciprocal axes of the conventional cell."], "caution": "Some of these results are doubtful; see the notes after them.", "structure": {"cell": {"a": 9.168, "b": 3.906, "c": 17.39, "beta": 101.98}, "sites": [["In", "2e", 0.0239, 0.25, 0.1035], ["In", "2e", 0.0711, 0.25, 0.6238], ["In", "2e", 0.327, 0.25, 0.9689], ["In", "2e", 0.4719, 0.25, 0.7768], ["In", "2e", 0.6442, 0.25, 0.4531], ["In", "2e", 0.8172, 0.25, 0.6875], ["S", "2e", 0.1163, 0.25, 0.8485], ["S", "2e", 0.1671, 0.25, 0.4971], ["S", "2e", 0.2381, 0.25, 0.2286], ["S", "2e", 0.537, 0.25, 0.0894], ["S", "2e", 0.5583, 0.25, 0.5898], ["S", "2e", 0.7511, 0.25, 0.324], ["S", "2e", 0.8313, 0.25, 0.9675]], "relaxed_in": "r²SCAN", "starting_structure": "a measured one from the Crystallography Open Database"}, "values": {"conductivity_W_per_m_K": 0.68, "conductivity_by_axis_W_per_m_K": {"a": 0.56, "b": 1.0, "c": 0.44}, "isotopically_pure_conductivity_W_per_m_K": 0.68, "conductivity_in_100_nm_grains_W_per_m_K": 0.64, "conductivity_by_axis_within_one_100_nm_grain_W_per_m_K": {"a": 0.54, "b": 0.98, "c": 0.39}, "frequency_below_which_heat_is_carried_in_100_nm_grains_cm-1": {"50%": 46, "90%": 191}, "percent_of_heat_by_the_lowest_three_branches_in_100_nm_grains": 30, "lattice_thermal_diffusivity_mm2_per_s": 0.41, "isochoric_heat_capacity_MJ_per_m3_K": 1.66, "heat_carriers": {"median_free_path_nm": 2.8, "median_speed_km_per_s": 1.3, "median_lifetime_ps": 2.3, "percent_of_heat_capacity_that_carries_half_the_heat": 2.6}, "heat_carriers_along_the_best_direction": {"median_speed_km_per_s": 1.1, "median_lifetime_ps": 2.0, "percent_of_heat_capacity_that_carries_half_the_heat": 3.4}, "heat_carriers_along_the_worst_direction": {"median_speed_km_per_s": 1.3, "median_lifetime_ps": 13, "percent_of_heat_capacity_that_carries_half_the_heat": 0.06}, "frequency_below_which_heat_is_carried_cm-1": {"50%": 41, "90%": 177}, "percent_of_heat_by_frequency_cm-1": {"0 to 25": 30, "25 to 50": 28, "50 to 75": 15, "75 to 100": 9, "100 to 125": 5, "125 to 150": 2, "150 to 175": 1, "175 to 200": 2, "200 to 225": 3, "225 to 250": 2, "over 250": 3}, "percent_of_heat_by_branch": {"1": 15, "2": 14, "3": 4, "4": 5, "5": 7, "6": 3, "7 to 78": 52}, "modes_that_carry_the_most_heat": [{"branch": 5, "at": "q = (0, 0, 1/3)", "equivalent_wavevectors": 2, "frequency_cm-1": 22, "speed_km_per_s": 2.7, "lifetime_ps": 18, "percent_of_heat": 4.1}, {"branch": 1, "at": "q = (1/5, 0, −1/3)", "equivalent_wavevectors": 2, "frequency_cm-1": 17, "speed_km_per_s": 1.7, "lifetime_ps": 29, "percent_of_heat": 2.8}, {"branch": 1, "at": "q = (0, 0, 1/3)", "equivalent_wavevectors": 2, "frequency_cm-1": 10, "speed_km_per_s": 1.5, "lifetime_ps": 39, "percent_of_heat": 2.6}, {"branch": 2, "at": "q = (0, 1/15, 0)", "equivalent_wavevectors": 2, "frequency_cm-1": 13, "speed_km_per_s": 2.2, "lifetime_ps": 19, "percent_of_heat": 2.3}, {"branch": 2, "at": "q = (1/5, 1/15, 0)", "equivalent_wavevectors": 4, "frequency_cm-1": 20, "speed_km_per_s": 1.9, "lifetime_ps": 11, "percent_of_heat": 2.2}, {"branch": 2, "at": "q = (0, 1/15, 1/3)", "equivalent_wavevectors": 4, "frequency_cm-1": 18, "speed_km_per_s": 1.8, "lifetime_ps": 13, "percent_of_heat": 2.2}, {"branch": 1, "at": "q = (0, 1/15, 1/3)", "equivalent_wavevectors": 4, "frequency_cm-1": 16, "speed_km_per_s": 1.6, "lifetime_ps": 13, "percent_of_heat": 1.6}, {"branch": 2, "at": "q = (1/5, 1/15, −1/3)", "equivalent_wavevectors": 4, "frequency_cm-1": 23, "speed_km_per_s": 1.8, "lifetime_ps": 9.1, "percent_of_heat": 1.6}], "heat_capacity_weighted_anharmonic_linewidth_percent_of_frequency": 6.0, "cubic_forces_at_classical_thermal_displacements_percent_of_harmonic": 19, "four_phonon_percent_of_heat_carrying_phonons_scattering": 17, "tunnelling_percent_of_conductivity": 41}, "ground_state": {"method": "r²SCAN", "program": "dft", "energy_above_hull_meV_per_atom": 23, "magnetic_order": "none"}, "notes_on_the_results": {"notes": ["The conductivity would be 17% higher without four-phonon scattering, and 4% lower in the relaxation-time approximation.", "Our own correction for the longest sound waves, which phono3py's mesh samples poorly, gives 7% of the conductivity.", "Tunnelling isn't calculated again for the mean values without four-phonon scattering, with one isotope of each element and in grains, but is held at 0.28 W/(m K).", "By the fitted force constants, the lowest optical mode at Γ is 22 cm⁻¹, moving the atoms mostly along b, with 99% of its kinetic energy on In (96% on In4); and the lowest mode of the waves that double the cell, at q = (0, 0, 1/2), is 14 cm⁻¹, moving the atoms mostly along a, with 82% of its kinetic energy on In (21% on In2 and 21% on In4) and 18% on S. Under 40 cm⁻¹ the fit can be off by tens of cm⁻¹, and can hide a weak instability.", "At 300 K its phonons are strongly damped. Heat then also shifts their frequencies, which is left out, and can change the value by a third or more.", "A separate calculation of its harmonic spectrum, by frozen waves, found no imaginary mode at its own wavevectors.", "The remaining notes are on the crystal's structure and ground state.", "In r²SCAN, a gap as narrow as this crystal's is often half the real one, or less."]}, "run_times": {"this_property": ["Drawing of randomly displaced supercells: 3 s on 4 vCPUs (AMD EPYC).", "r²SCAN single point, 74 runs: from 33 s (104 atoms, 2×2×2 k-mesh) to 2.6 min (130 atoms, 12 k-points) on 16 vCPUs (AMD EPYC), summing to 1.7 h.", "r²SCAN DFPT permittivity and Born charges with their ground state (26 atoms, 72 k-points, further k-points of its own for the field's response): 3.6 min on 16 vCPUs (AMD EPYC).", "phono3py and FourPhonon, phonon Boltzmann transport with three-phonon scattering and randomly sampled four-phonon processes, after a fit of force constants to given forces (26 atoms, 225 three-phonon q-points): 18 min on 16 vCPUs (AMD EPYC).", "Together these used 33 vCPU-hours."]}}